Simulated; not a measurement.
{"formula": "C13H11Br2NO3S2", "space_group": "P-1", "property": "electric field gradients and quadrupole couplings", "method": {"name": "r²SCAN+rVV10", "program": "dft", "known_error": "In our tests on 74 crystals, 83 quadrupole couplings of various elements lay typically 10% from the measured ones, and within 25% four times in five, though small ones can be far off."}, "notes": ["The gradients are for atoms at rest. Vzz is the tensor's principal value of largest size. A coupling is the size of eQVzz/h, for the isotope's tabulated quadrupole moment Q (Stone, IAEA, INDC(NDS)-0833, 2021). A site's number counts its element's sites in the structure's order.", "Our tests had no ²H, and no ¹⁴N in a molecule. Where water or a CH₃, NH₃ or NH₄ group turns, a measured coupling is an average, and can be far smaller."], "caution": "Some of these results are doubtful; see the notes after them.", "values": {"sites": {"C1": {"Vzz_1e21_V_per_m2": 0.61, "asymmetry": 0.81}, "C2": {"Vzz_1e21_V_per_m2": 2.95, "asymmetry": 0.78}, "C3": {"Vzz_1e21_V_per_m2": -2.85, "asymmetry": 0.18}, "C4": {"Vzz_1e21_V_per_m2": 2.49, "asymmetry": 0.23}, "C5": {"Vzz_1e21_V_per_m2": 5.89, "asymmetry": 0.25}, "C6": {"Vzz_1e21_V_per_m2": -2.93, "asymmetry": 0.86}, "C7": {"Vzz_1e21_V_per_m2": 1.51, "asymmetry": 0.45}, "C8": {"Vzz_1e21_V_per_m2": 3.32, "asymmetry": 0.26}, "C9": {"Vzz_1e21_V_per_m2": 2.52, "asymmetry": 0.1}, "C10": {"Vzz_1e21_V_per_m2": 0.66, "asymmetry": 0.87}, "C11": {"Vzz_1e21_V_per_m2": -1.86, "asymmetry": 0.66}, "C12": {"Vzz_1e21_V_per_m2": 2.16, "asymmetry": 0.97}, "C13": {"Vzz_1e21_V_per_m2": 3.12, "asymmetry": 0.64}, "H1": {"Vzz_1e21_V_per_m2": 2.79, "asymmetry": 0.03, "isotope": "2H", "quadrupole_coupling_size_MHz": 0.193, "highest_NQR_line_MHz": 0.146}, "H2": {"Vzz_1e21_V_per_m2": 2.75, "asymmetry": 0.03, "isotope": "2H", "quadrupole_coupling_size_MHz": 0.19, "highest_NQR_line_MHz": 0.144}, "H3": {"Vzz_1e21_V_per_m2": 2.69, "asymmetry": 0.14, "isotope": "2H", "quadrupole_coupling_size_MHz": 0.186, "highest_NQR_line_MHz": 0.145}, "H4": {"Vzz_1e21_V_per_m2": 2.73, "asymmetry": 0.03, "isotope": "2H", "quadrupole_coupling_size_MHz": 0.189, "highest_NQR_line_MHz": 0.143}, "H5": {"Vzz_1e21_V_per_m2": 2.87, "asymmetry": 0.08, "isotope": "2H", "quadrupole_coupling_size_MHz": 0.198, "highest_NQR_line_MHz": 0.152}, "H6": {"Vzz_1e21_V_per_m2": 2.78, "asymmetry": 0.05, "isotope": "2H", "quadrupole_coupling_size_MHz": 0.192, "highest_NQR_line_MHz": 0.147}, "H7": {"Vzz_1e21_V_per_m2": 2.73, "asymmetry": 0.03, "isotope": "2H", "quadrupole_coupling_size_MHz": 0.188, "highest_NQR_line_MHz": 0.143}, "H8": {"Vzz_1e21_V_per_m2": 2.67, "asymmetry": 0.04, "isotope": "2H", "quadrupole_coupling_size_MHz": 0.185, "highest_NQR_line_MHz": 0.14}, "H9": {"Vzz_1e21_V_per_m2": 2.93, "asymmetry": 0.1, "isotope": "2H", "quadrupole_coupling_size_MHz": 0.202, "highest_NQR_line_MHz": 0.157}, "H10": {"Vzz_1e21_V_per_m2": 2.89, "asymmetry": 0.03, "isotope": "2H", "quadrupole_coupling_size_MHz": 0.2, "highest_NQR_line_MHz": 0.152}, "H11": {"Vzz_1e21_V_per_m2": 2.57, "asymmetry": 0.18, "isotope": "2H", "quadrupole_coupling_size_MHz": 0.178, "highest_NQR_line_MHz": 0.142}, "O1": {"Vzz_1e21_V_per_m2": 15.0, "asymmetry": 0.49, "isotope": "17O", "quadrupole_coupling_size_MHz": 9.3, "highest_NQR_line_MHz": 2.68}, "O2": {"Vzz_1e21_V_per_m2": -16.8, "asymmetry": 0.18, "isotope": "17O", "quadrupole_coupling_size_MHz": 10.4, "highest_NQR_line_MHz": 3.1}, "O3": {"Vzz_1e21_V_per_m2": -13.3, "asymmetry": 0.43, "isotope": "17O", "quadrupole_coupling_size_MHz": 8.26, "highest_NQR_line_MHz": 2.4}, "N": {"Vzz_1e21_V_per_m2": -5.11, "asymmetry": 0.53, "isotope": "14N", "quadrupole_coupling_size_MHz": 2.53, "highest_NQR_line_MHz": 2.23}, "S1": {"Vzz_1e21_V_per_m2": -20.5, "asymmetry": 0.64, "isotope": "33S", "quadrupole_coupling_size_MHz": 34.5, "highest_NQR_line_MHz": 18.4}, "S2": {"Vzz_1e21_V_per_m2": 18.8, "asymmetry": 0.92, "isotope": "33S", "quadrupole_coupling_size_MHz": 31.6, "highest_NQR_line_MHz": 17.9}, "Br1": {"Vzz_1e21_V_per_m2": 77.3, "asymmetry": 0.07, "Vzz_axis": "towards a neighbouring C", "isotope": "79Br", "quadrupole_coupling_size_MHz": 577, "highest_NQR_line_MHz": 289}, "Br2": {"Vzz_1e21_V_per_m2": 77.0, "asymmetry": 0.06, "Vzz_axis": "towards a neighbouring C", "isotope": "79Br", "quadrupole_coupling_size_MHz": 575, "highest_NQR_line_MHz": 288}}}, "structure": {"cell": {"a": 8.968, "b": 9.378, "c": 9.566, "alpha": 71.64, "beta": 81.48, "gamma": 86.62}, "sites": [["C", "2i", 0.0447, 0.2038, 0.4045], ["C", "2i", 0.0853, 0.7338, 0.0808], ["C", "2i", 0.1344, 0.867, 0.0953], ["C", "2i", 0.1427, 0.6839, 0.9615], ["C", "2i", 0.1737, 0.1359, 0.4864], ["C", "2i", 0.253, 0.7677, 0.8541], ["C", "2i", 0.2477, 0.951, 0.984], ["C", "2i", 0.2967, 0.0869, 1.0007], ["C", "2i", 0.3062, 0.8981, 0.8648], ["C", "2i", 0.3076, 0.0867, 0.4001], ["C", "2i", 0.3947, 0.1925, 0.9106], ["C", "2i", 0.4148, 0.6267, 0.2706], ["C", "2i", 0.4293, 0.3202, 0.9581], ["H", "2i", -0.0518, 0.2266, 0.4784], ["H", "2i", -0.0129, 0.8682, 0.6564], ["H", "2i", -0.0122, 0.8747, 0.2701], ["H", "2i", 0.0823, 0.3097, 0.3208], ["H", "2i", 0.1036, 0.5806, 0.9526], ["H", "2i", 0.2475, 0.1114, 0.1013], ["H", "2i", 0.2738, -0.0062, 0.3658], ["H", "2i", 0.3445, 0.1775, 0.2987], ["H", "2i", 0.3919, 0.9603, 0.7793], ["H", "2i", 0.3983, 0.0497, 0.4675], ["H", "2i", 0.4236, 0.4977, 0.126], ["O", "2i", 0.0833, 0.9196, 0.2076], ["O", "2i", 0.1706, 0.1194, 0.6192], ["O", "2i", 0.3704, 0.3482, 0.0713], ["N", "2i", 0.4614, 0.5924, 0.143], ["S", "2i", 0.2966, 0.5294, 0.4111], ["S", "2i", 0.4946, 0.2108, 0.7347], ["Br", "2i", 0.0612, 0.3842, 0.7718], ["Br", "2i", 0.3262, 0.7013, 0.6881]], "relaxed_in": "r²SCAN+rVV10", "starting_structure": "a measured one from the Crystallography Open Database"}, "ground_state": {"method": "r²SCAN+rVV10", "program": "dft", "energy_above_hull_meV_per_atom": 264, "magnetic_order": "none"}, "notes_on_the_results": {"notes": ["By Löwdin's projections, Br1's p orbital along the axis of Vzz holds 1.18 electrons, and the two across it 1.93 each on average; Br2's p orbital along the axis of Vzz holds 1.19 electrons, and the two across it 1.94 each on average. These counts move charge from anions to cations, so they compare only between sites with like neighbours, and to about 0.03 electron. In our tests such counts followed large changes of a gradient, but not always those of about 10%.", "Where the asymmetry is near 1, Vzz's sign and axis say little.", "The remaining notes are on the crystal's structure and ground state.", "In our tests on crystals of molecules, so narrow a gap in r²SCAN+rVV10 was typically 25 to 40% narrower than HSE06's, which may itself be too narrow."]}, "run_times": {"this_property": ["r²SCAN+rVV10 single point with electric field gradients (64 atoms, 60 k-points): 42 s on 16 vCPUs (Intel Xeon).", "r²SCAN+rVV10 single point (64 atoms, 60 k-points): 1.8 min on 16 vCPUs (Intel Xeon).", "Together these used 40 vCPU-minutes."]}}